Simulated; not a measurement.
{"formula": "Cd2B2O5", "space_group": "P-1", "property": "point defect", "of": {"defect": "Li on Cd's site", "site": ["Cd", "2i", 0.2257, 0.3473, 0.0924]}, "method": {"name": "HSE06 supercell at one k-point, with the atoms held where r²SCAN left them after a search in PBEsol, and corrected for its size", "program": "VASP 6.6.1, with our DFT code for the band gap and the permittivities, and pydefect 0.10.1 for the correction", "known_error": "Only two deep acceptors' levels were checked, which were 0.06 and 0.13 eV deeper than measured; it binds localised holes less deeply than our study in r²SCAN, by up to 2 eV in the widest gaps."}, "notes": ["Charges from +1 to −1 were calculated, in a supercell of 90 atoms whose images lie 9.5 Å apart. There, at one mean-value k-point, away from Γ, VASP relaxed nine defect structures with PBEsol, and then, with r²SCAN, the best at each charge that the defect held. A relaxation stops, often at its first step in the second functional, once it is predicted to gain under 4 meV more in the first or 8 meV in the second, and that gain is counted. One that runs out of steps may have up to 50 meV left. The size correction (after Kumagai and Oba) uses a static permittivity of 7.3 to 11.0 by axis. Of two sites it is on the one that is lowest at a charge of −1, by 0.00 eV in PBEsol. Its other charges were started only there, and on another site its levels may differ.", "Only the nearest neighbours are listed, so longer bonds may be left out.", "The remaining notes are on the crystal's structure and ground state.", "The gap in r²SCAN is typically 20 to 30% too narrow, by our tests."], "caution": "Some of these results are doubtful; see the notes after them.", "structure": {"cell": {"a": 3.45, "b": 6.372, "c": 9.965, "alpha": 105.72, "beta": 90.78, "gamma": 91.82}, "sites": [["Cd", "2i", 0.2257, 0.3473, 0.0924], ["Cd", "2i", 0.2495, 0.7764, 0.6255], ["B", "2i", 0.3227, 0.8745, 0.1813], ["B", "2i", 0.3284, 0.3274, 0.656], ["O", "2i", 0.2007, 0.0802, 0.1981], ["O", "2i", 0.2569, 0.2922, 0.5177], ["O", "2i", 0.2713, 0.705, 0.0645], ["O", "2i", 0.2737, 0.524, 0.7495], ["O", "2i", 0.4767, 0.1527, 0.6999]], "relaxed_in": "r²SCAN", "starting_structure": "a measured one from the Crystallography Open Database"}, "values": {"host_band_gap_eV": 4.36, "stable_charges": [0, -1], "further_charges_may_be_stable": true, "transition_levels": [{"charges": "0/-1", "above_valence_band_eV": 0.78, "below_conduction_band_eV": 3.57}]}, "ground_state": {"method": "r²SCAN", "program": "our DFT code", "energy_above_hull_meV_per_atom": 0, "magnetic_order": "none"}, "notes_on_the_results": {"notes": ["VASP then ran HSE06 on two of the defect's structures and on the perfect cell, with the atoms held. Those are the states that were stable in r²SCAN or might become so, and the hybrid hasn't tested any other charge. The valence-band top is the perfect cell's highest level, moved by r²SCAN's step from its k-point to the true top, and the gap of 4.4 eV is HSE06's by our DFT code.", "As the Fermi level rises through the gap, the defect's charge goes from 0 to −1. (0/−1) lies 0.78 eV above the valence-band top and 3.57 eV below the conduction-band bottom. No positive state was found to be stable in the gap (but no starting structure put a second hole into the first one's distortion).", "Counting from the valence-band top, the study from r²SCAN's energies, in the same gap, has (0/−1) at 1.41 eV. That study's energy at a charge of 0 isn't plain r²SCAN's, whose self-interaction tends to spread a carrier. The trapped hole's energy is taken from its orbital, as calculated in the same structure without that carrier.", "At a charge of −1, it has 6 O at 2.15 to 2.37 Å, where Cd had 6 O at 2.23 to 2.37 Å. At a charge of 0, with one unpaired electron and 72% of the atoms' spin on one O, it has 6 O at 2.10 to 2.39 Å, where Cd had 6 O at 2.23 to 2.37 Å, and lies 0.3 Å off the site.", "With self-interaction taken out, the study in r²SCAN traps a hole 1.41 eV from the valence-band top, at a charge of 0. Methods can differ by half an eV or more on such a carrier, even on one structure.", "HSE06 often makes so wide a gap too narrow, by a few tenths of an eV or, in the widest, by over 2 eV, so levels may lie further from one edge or both than is given, and one just inside the true gap may be missed."]}, "run_times": {"this_property": ["Our DFT code, r²SCAN single point (18 atoms, 48 k-points): 14 s on 4 vCPUs (Intel Xeon 6975P-C).", "Our DFT code, HSE06 single point with band energies (18 atoms, 30 k-points, bands at 1 k-point): 91 s on 16 vCPUs (Intel Xeon).", "Our DFT code, r²SCAN single point with band energies (18 atoms, 96 k-points, bands at 4 k-points): 32 s on 4 vCPUs (Intel Xeon 6975P-C).", "Our DFT code, r²SCAN DFPT Γ-point phonons, permittivity and Born charges with their ground state (18 atoms, 48 k-points, further k-points of its own for the field's response): 6 s on one H100 GPU.", "pydefect, finite-size charge corrections, 18 runs: 1 to 6 s each on 4 vCPUs, summing to 53 s.", "Its runs, timed or not, include those on the perfect crystal, and the semilocal search for the defect's structures."]}}